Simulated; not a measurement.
{"formula": "MgSe", "space_group": "P6_3mc", "property": "point defect", "of": {"defect": "Li on Mg's site"}, "method": {"name": "r²SCAN+rVV10 supercell at one k-point, searched from several starting structures in PBEsol, corrected for its size, and set against HSE06's band edges", "program": "VASP 6.6.1, with our DFT code for the band edges and the permittivity, and pydefect 0.10.1 for the correction", "known_error": "Twenty-four acceptors' levels were 0.26 eV from measured ones on average, and mostly too deep; formation energies were 0.5 eV off for Schottky and Frenkel pairs, nearly all in halides, and a like calculation of neutral oxygen vacancies was 0.8 eV off."}, "notes": ["Charges from +3 to −1 were calculated, in a supercell of 48 atoms whose images lie 10.8 Å apart. There, at one mean-value k-point, away from Γ, VASP relaxed twelve defect structures with PBEsol, and then, with r²SCAN+rVV10, the best at each charge that the defect held. A relaxation stops, often at its first step in the second functional, once it is predicted to gain under 4 meV more in the first or 8 meV in the second, and that gain is counted. One that runs out of steps may have up to 50 meV left. The size correction (after Kumagai and Oba) uses a static permittivity of 6.5 to 7.0 by axis.", "Only the nearest neighbours are listed, so longer bonds may be left out.", "The remaining notes are on the crystal's structure and ground state.", "A real form can lie above another if it is made at high pressure or temperature. DFT can also misrank two forms, as r²SCAN puts rutile above anatase, and hcp Co above bcc.", "The gap in r²SCAN+rVV10 is typically 20 to 30% too narrow, by our tests."], "caution": "Some of these results are doubtful; see the notes after them.", "values": {"stable_charges": null, "transition_levels": null, "formation_energy_with_fermi_level_at_valence_band_top_eV": null, "formation_energy_with_fermi_level_in_mid_gap_eV": null}, "structure": {"cell": {"a": 4.208, "c": 6.791}, "sites": [["Mg", "2b", "1/3", "2/3", 0], ["Se", "2b", "1/3", "2/3", 0.3787]], "relaxed_in": "r²SCAN+rVV10", "starting_structure": "a calculated one from the Materials Project"}, "ground_state": {"method": "r²SCAN+rVV10", "program": "our DFT code", "energy_above_hull_meV_per_atom": 19, "magnetic_order": "none"}, "notes_on_the_results": {"notes": ["The band edges are HSE06's, by our DFT code, 3.7 eV apart. Aligned by the mean electrostatic potential, HSE06's valence-band top lies 0.33 eV below r²SCAN+rVV10's, and its conduction-band bottom 0.03 eV above r²SCAN+rVV10's, whose gap is 3.32 eV with the supercell's settings. Unless it is said below, a deep level stays put while those edges move, so its depth changes by that edge's shift.", "The defect's levels aren't settled, since at a charge of +3 and +1 the whole cell rearranged. Started from the same rearrangement, the perfect supercell gains nothing that matters in PBEsol, so the rearrangement is the defect's own, and reaches too far for this cell.", "The study goes on without counting those runs of the defect, so none of the numbers below is settled. That leaves no calculated state at a charge of +3, though one there may be stable. It may lie far lower, so any formation energy below may be far too high, and any charge beyond those that were calculated is a guess. As the Fermi level rises through the gap, the defect's charge goes from 0 to −1. (0/−1) lies 1.10 eV above the valence-band top and 2.58 eV below the conduction-band bottom: its hole traps itself on a single Se (one with 1 Li and 3 Mg neighbours). That comes from the closed shell's own orbital, counted from the band edge, which avoids the self-interaction that spreads such a carrier. This level moves with that edge, so HSE06's shift is no part of its depth.", "At a charge of −1, it has 4 Se at 2.53 Å, where Mg had 4 Se at 2.57 Å. At a charge of 0 the defect has the trapped hole. 74% of its orbital is on one Se. The Se's 3 bonds to Mg, of 2.53 Å, lengthen by 0.08 Å, and its bond to Li, of 2.54 Å, lengthens by 0.72 Å. The Se moves 0.42 Å relative to those neighbours.", "Formation energy, not settled: 0.29 eV with the Fermi level in mid-gap (1.03 eV at the valence-band top and −1.55 eV at the conduction-band bottom), under the conditions of growth that favour the defect most, with chemical potentials, counted from the elements at 0 K, of −2.08 eV for Li and −2.81 eV for Mg, in equilibrium with solid MgSe₂ from the Materials Project and solid Li₂Se from the Materials Project. Where the energy is below zero, the defect would form until it had moved the Fermi level.", "At a charge of 0 the defect can capture an electron from the conduction-band bottom, which frees 2.58 eV. Its luminescence isn't settled, since its levels aren't, so these numbers are only for information. The atoms then move, by 3.9 amu^½ Å in mass-weighted distance, and give 0.69 eV to phonons, so the emission peaks at 1.89 eV. Of that relaxation, 0.12 eV is the correction for the cell's size, mostly for the ions' polarisation beyond it. The motion and its forces are only those within the cell. By the forces that set off that motion, the phonons' mean energy is 27 meV, and so the Huang–Rhys factor is 26. That makes the band 0.32 eV wide at half its height in the cold, and 0.47 eV at 300 K. The two states' parabolas cross 1.3 eV up, which is the classical barrier to capture without light. Any error in HSE06's gap passes into these energies.", "At a charge of +3 and +1 at least one starting structure didn't settle, or rearranged the whole cell, and is left out.", "These further numbers aren't settled. States at a charge of +3 and +1 aren't counted, since the whole cell rearranged. If they are counted, then by r²SCAN+rVV10's own states, at +3, +1, 0 and −1, without the trapped one, (+1/−1) lies 0.47 eV above the valence-band top, and the uncounted state at a charge of +3 misses being stable by 1.42 eV. A carrier in a wide orbital is counted from its band edge there, and moves with it from r²SCAN to HSE06. The energy of so spread a hole depends on the cell. At its one k-point, the perfect crystal's highest filled level lies 0.11 eV below the valence-band top.", "The remaining notes are on the crystal's structure and ground state.", "The crystal lies 19 meV per atom above another structure of this formula, a measured one (COD 9008673) in space group Fm-3m."]}, "run_times": {"this_property": ["Our DFT code, r²SCAN single point, 2 runs (4 atoms): 3 s (144 k-points) and 4 s (486 k-points) on 4 vCPUs (AMD EPYC).", "Our DFT code, r²SCAN single point with band energies, 3 runs (4 atoms): from 2 s (144 k-points, bands at 3 k-points) to 5 s (144 k-points, bands at 64 k-points) on 4 vCPUs (AMD EPYC), summing to 10 s.", "Our DFT code, HSE06 single point with band energies (4 atoms, 75 k-points, bands at 1 k-point): 11 s on 16 vCPUs (Intel Xeon).", "Our DFT code, r²SCAN DFPT Γ-point phonons, permittivity and Born charges with their ground state (4 atoms, 144 k-points, 144-point k-mesh for the field's response in a reduced basis): 48 s on 4 vCPUs (AMD EPYC).", "pydefect, finite-size charge corrections, 21 runs: 2 to 3 s each on 4 vCPUs (Intel Xeon), summing to 44 s.", "Its runs, timed or not, include those on the perfect crystal, and any on an element, but not those behind its hull of competing phases."]}}